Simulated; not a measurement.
{"material": "AlN with In on 8.33% of the cation sites, as a (0001) film at +1% biaxial strain", "series": ["AlN with 4 X on cation sites, in a cell of 48 formula units, as a film at +1% strain: the element X changes", "AlN with 4 In on cation sites, in a cell of 48 formula units, as a film: the strain changes", "AlN with n In on cation sites, in a cell of 48 formula units, as a film at +1% strain: the number n changes"], "method": "Plane-wave PAW DFT in our DFT code, with static nuclei, in a neutral periodic cell of 48 formula units, Al44In4N48. Structures were searched with the learned potential PET-MAD, which also proposed the steps, and relaxed on r²SCAN+rVV10's forces at the k-point (¼, ¼, ¼). Values in r²SCAN, PBEsol and LDA are each relaxed again in that functional, on its own lattice, and HSE06's are single points on the r²SCAN+rVV10 structures. Energies, gaps and charges are taken on four k-points that include Γ, after a search for lower electronic states, which also tries spin in the main method, and in the others if the gap is narrow. A gap is between the last filled and the first empty level there, a defect's included. The smooth cutoff is centred at 570 eV, or 510 eV in HSE06. The film is a bulk cell with no surfaces, whose plane is held at this strain from the same composition's stress-free wurtzite phase (positive is tensile). Its height is free. The cations are in one fixed quasi-random arrangement. Coordinations are Hoppe's effective ones, with their weighted bond lengths. The dopants' and vacancies' sites aren't searched again in the reversed state, so it can differ in energy. Uniform reversal is a climbing elastic band on which the columns of atoms along c are held in step. The atoms are otherwise free. A barrier is its top over the starting state. That top wasn't tested for a second unstable direction, so a lower way may lie beside it. The polarisation is half the charge that a reversal moves along c, by Berry phases. Those phases, and the images' and the reversed state's energies, are at (¼, ¼, ¼). The steepest slope is the field along c at which the band's own path would run downhill throughout. Nothing is relaxed in a field, so it only estimates the intrinsic coercive field. Real films switch by nuclei and moving walls, at lower fields. The free path holds no atoms, and its barrier depends on the cell's size. It was searched with PET-MAD, on which its way between the saddles rests. The other methods have only the saddle that is highest in the main one.", "known_errors": ["The checks against measurements give mean differences, for r²SCAN+rVV10 unless another method is named. Our marks were set beforehand. A value's is in brackets, and changes between compositions or stresses have to be within 50% of their size, with 80% going the right way.", "The polarisation, against the remanent one of AlScN, AlBN, AlYN, AlGdN, GaScN and ZnMgO films: 7% off on 15 values (mark 10%); the changes are 37% off; 6 of 6 go the right way. This met our marks.", "The steepest slope of a uniform reversal's energy against its polarisation, in stress-free cells, against alloy films' coercive fields: 4.0 times as large on 9 values (mark 50%). This missed our marks. In clamped AlScN it's 6 times. Films switch by nuclei and moving walls.", "That slope's relative changes, against those of coercive fields: the changes are 39% off; 12 of 14 go the right way. This met our marks.", "Barriers have no measured values. Other dopants weren't checked, nor the effects of vacancies.", "VASP's r²SCAN+rVV10 differs by 1% on 6 barriers (of 228 meV per formula unit on average).", "In undoped crystals, on 24 barriers (of 409 meV per formula unit on average), the differences from the RPA are 3% for r²SCAN+rVV10, 4% for r²SCAN, 8% for PBEsol, 4% for LDA and 2% for HSE06.", "The free path is searched twice, the second time harder, and the lower sound one is kept. ", "Our DFT code warns that the Berry phases' mesh is coarse, but 2×2×4 k-points changed 7 polarisations by 0.2% at most.", "Another quasi-random arrangement of the dopants changed 12 uniform barriers by 4% on average, and 19 meV per formula unit at most."], "starting_state": {"r²SCAN+rVV10": {"a_A": 3.17, "c_A": 5.007, "c_over_a": 1.58, "mean_u": 0.384, "least_and_most_buckling_of_a_column_A": [0.47, 0.63], "volume_per_cation_site_A3": 21.78, "by_element": {"Al": {"coordination": 4.0, "bond_A": 1.904, "bader_charge_e": 2.5}, "In": {"coordination": 4.0, "bond_A": 2.117, "bader_charge_e": 1.56}, "N": {"coordination": 3.9, "bond_A": 1.912, "bader_charge_e": -2.42}}, "mean_stress_in_the_plane_GPa": 4.4}, "gap_eV": {"r²SCAN+rVV10": 3.85, "HSE06": 4.62}}, "uniform_reversal": {"by the layered hexagonal structure": {"motion": "Each buckled layer flattens, and buckles the other way.", "barrier_meV_per_formula_unit": {"r²SCAN+rVV10": 397.3, "r²SCAN": 402.6, "PBEsol": 363.0, "LDA": 371.9, "HSE06": 394.1}, "polarisation_uC_per_cm2": {"r²SCAN+rVV10": 127.9, "r²SCAN": 127.7, "PBEsol": 126.9, "LDA": 129.0}, "steepest_slope_as_a_field_there_and_back_MV_per_cm": {"r²SCAN+rVV10": [35.7, 35.6], "r²SCAN": [35.7, 35.6], "PBEsol": [32.3, 32.5], "LDA": [33.8, 34.0]}, "reversed_state's_energy_meV_per_formula_unit": {"r²SCAN+rVV10": 0.1, "r²SCAN": 0.1, "PBEsol": 0.0, "LDA": 0.0}, "r²SCAN+rVV10": {"anions'_mean_travel_against_the_cations_A": 1.161, "effective_charge_of_an_anion_over_that_travel_e": -3.0, "images": {"charge_switched_uC_per_cm2": [0.0, 8.3, 20.9, 38.7, 63.1, 93.3, 127.9, 162.6, 192.8, 217.3, 235.0, 247.5, 255.8], "energy_meV_per_formula_unit": [0.0, 21.7, 80.4, 164.6, 266.3, 358.3, 397.7, 358.2, 266.0, 164.0, 80.2, 21.8, 0.1], "largest_force_left_eV_per_A": 0.08}}, "top": {"r²SCAN+rVV10": {"a_A": 3.17, "c_A": 4.463, "c_over_a": 1.408, "mean_u": 0.5, "least_and_most_buckling_of_a_column_A": [0.0, 0.0], "volume_per_cation_site_A3": 19.42, "by_element": {"Al": {"coordination": 3.6, "bond_A": 1.843, "bader_charge_e": 2.52}, "In": {"coordination": 4.1, "bond_A": 2.067, "bader_charge_e": 1.65}, "N": {"coordination": 3.5, "bond_A": 1.852, "bader_charge_e": -2.45}}, "mean_stress_in_the_plane_GPa": -25.6}, "gap_eV": {"r²SCAN+rVV10": 3.43, "HSE06": 4.18}}}}, "lowest_free_path_found": {"search": "PET-MAD relaxed 10 paths, towards 1 reversed state. The one that was kept, by its r²SCAN+rVV10 top, began as the route by the layered hexagonal structure, taken by single columns. It has 20 high summits in PET-MAD, of which r²SCAN+rVV10 refined 1.", "barrier_meV_per_formula_unit": {"r²SCAN+rVV10": 89.3, "r²SCAN": 85.4, "PBEsol": 87.1, "LDA": 90.8, "HSE06": 85.7}, "r²SCAN+rVV10": {"barrier_eV_per_cell": 4.29, "barrier_over_the_lowest_uniform_one": 0.22, "columns_at_the_top": {"under a fifth of the way": 7, "on their way": 1, "over four fifths of the way": 16}}, "top": {"r²SCAN+rVV10": {"a_A": 3.17, "c_A": 5.079, "c_over_a": 1.602, "mean_u": 0.5426, "least_and_most_buckling_of_a_column_A": [-0.65, 0.63], "volume_per_cation_site_A3": 22.1, "by_element": {"Al": {"coordination": 3.9, "bond_A": 1.896, "bader_charge_e": 2.5}, "In": {"coordination": 4.0, "bond_A": 2.113, "bader_charge_e": 1.57}, "N": {"coordination": 3.8, "bond_A": 1.904, "bader_charge_e": -2.42}}, "mean_stress_in_the_plane_GPa": 2.7}, "gap_eV": {"r²SCAN+rVV10": 3.63, "HSE06": 4.38}}}, "changes": {"from": "AlN with In on 8.33% of the cation sites, as a (0001) film at 0% biaxial strain", "the barrier to uniform reversal by the layered hexagonal structure, in meV per formula unit": {"r²SCAN+rVV10": -75.8, "r²SCAN": -74.0, "PBEsol": -73.6, "LDA": -77.2, "HSE06": -74.5, "methods_agree_on_the_sign": "yes"}, "the barrier on the lowest free path found, in meV per formula unit": {"r²SCAN+rVV10": -4.2, "r²SCAN": -3.9, "PBEsol": -4.5, "LDA": -4.8, "HSE06": -3.9, "methods_agree_on_the_sign": "yes"}, "the polarisation that reverses by the layered hexagonal structure, in μC/cm²": {"r²SCAN+rVV10": -4.6, "r²SCAN": -4.5, "PBEsol": -4.8, "LDA": -4.9, "methods_agree_on_the_sign": "yes"}}, "r²SCAN+rVV10_structure_at_the_top_by_the_layered_hexagonal_structure": {"cell_A": [[9.509, 0.0, 0.0], [0.0, 10.98, 0.0], [0.0, 0.0, 8.926]], "fractional_positions": {"Al": "0.9991 0.0014 0.9714; 0.1651 0.2504 0.9727; 0.0012 0.1670 0.2172; 0.1636 0.4167 0.2132; 0.9950 0.0018 0.4708; 0.1617 0.2498 0.4690; 0.0000 0.1672 0.7246; 0.1604 0.4153 0.7287; 0.9983 0.5000 0.9700; 0.1638 0.7501 0.9702; 0.0028 0.6655 0.2178; 0.1631 0.9153 0.2133; 0.9945 0.5001 0.4724; 0.1605 0.7496 0.4726; 0.9999 0.6652 0.7250; 0.1620 0.9164 0.7289; 0.3316 0.9996 0.9712; 0.5013 0.2464 0.9772; 0.3306 0.1680 0.2115; 0.5002 0.4122 0.2155; 0.5052 0.2455 0.4627; 0.3295 0.1644 0.7300; 0.3314 0.5011 0.9732; 0.4996 0.7518 0.9646; 0.3294 0.6694 0.2114; 0.4999 0.9211 0.2126; 0.5032 0.7517 0.4791; 0.3298 0.6733 0.7312; 0.5022 0.9184 0.7299; 0.6690 0.9999 0.9698; 0.8340 0.2490 0.9725; 0.6692 0.1649 0.2167; 0.8374 0.4122 0.2174; 0.6728 0.0005 0.4725; 0.8343 0.2490 0.4689; 0.6711 0.1624 0.7245; 0.8375 0.4139 0.7243; 0.6697 0.4989 0.9704; 0.8357 0.7516 0.9652; 0.8361 0.9207 0.2184; 0.6747 0.4992 0.4709; 0.8367 0.7520 0.4785; 0.6696 0.6700 0.7236; 0.8358 0.9180 0.7242", "In": "0.3320 0.9993 0.4708; 0.5001 0.4130 0.7215; 0.3315 0.5020 0.4696; 0.6673 0.6689 0.2211", "N": "0.0006 0.0031 0.2167; 0.1652 0.2508 0.2153; 0.9993 0.1655 0.4719; 0.1490 0.4105 0.4683; 0.9997 0.0024 0.7255; 0.1660 0.2501 0.7263; 0.9996 0.1671 0.9699; 0.1643 0.4164 0.9739; 0.9984 0.5009 0.2169; 0.1647 0.7494 0.2156; 0.9989 0.6637 0.4749; 0.1478 0.9104 0.4694; 0.9987 0.4998 0.7254; 0.1626 0.7520 0.7272; 0.9987 0.6655 0.9680; 0.1639 0.9164 0.9729; 0.3307 0.0009 0.2086; 0.5004 0.2448 0.2153; 0.3321 0.1834 0.4687; 0.5169 0.4093 0.4572; 0.3303 0.9975 0.7335; 0.5011 0.2299 0.7242; 0.3316 0.1673 0.9728; 0.5000 0.4151 0.9798; 0.3327 0.5012 0.2089; 0.4845 0.7595 0.2162; 0.3325 0.6854 0.4740; 0.5175 0.9125 0.4750; 0.3166 0.5085 0.7341; 0.5000 0.7510 0.7275; 0.3323 0.6691 0.9690; 0.5012 0.9189 0.9673; 0.6681 0.9991 0.2162; 0.8354 0.2475 0.2208; 0.6702 0.1643 0.4672; 0.8350 0.4137 0.4708; 0.6700 0.9985 0.7262; 0.8333 0.2488 0.7207; 0.6693 0.1660 0.9740; 0.8350 0.4139 0.9708; 0.6698 0.4856 0.2157; 0.8507 0.7592 0.2230; 0.6685 0.6660 0.4832; 0.8342 0.9172 0.4733; 0.6828 0.5064 0.7251; 0.8366 0.7527 0.7206; 0.6680 0.6679 0.9611; 0.8345 0.9169 0.9695"}}, "run_times": ["one route's r²SCAN+rVV10 relaxations and elastic bands in our DFT code, with starts and steps from PET-MAD (96 atoms): 635 s on 8 vCPUs (AMD EPYC).", "a search for paths with PET-MAD, and its r²SCAN+rVV10 saddles in our DFT code, 2 runs (96 atoms): 5,395 to 16,592 s each on 8 vCPUs (Intel Xeon).", "r²SCAN+rVV10 single points in our DFT code, with a search for lower electronic states and Bader charges (96 atoms): 510 s on 8 vCPUs (Intel Xeon).", "the phases, bands and saddle relaxed again in r²SCAN, in our DFT code, with steps from PET-MAD (96 atoms): 388 s on 8 vCPUs (Intel Xeon).", "r²SCAN single points in our DFT code, with a search for lower electronic states (96 atoms): 59 s on 8 vCPUs (Intel Xeon).", "the phases, bands and saddle relaxed again in PBEsol, in our DFT code, with steps from PET-MAD (96 atoms): 427 s on 8 vCPUs (Intel Xeon).", "PBEsol single points in our DFT code, with a search for lower electronic states (96 atoms): 53 s on 8 vCPUs (Intel Xeon).", "the phases, bands and saddle relaxed again in LDA, in our DFT code, with steps from PET-MAD (96 atoms): 248 s on 8 vCPUs (Intel Xeon).", "LDA single points in our DFT code, with a search for lower electronic states (96 atoms): 67 s on 8 vCPUs (Intel Xeon).", "HSE06 single points in our DFT code, with a search for lower electronic states (96 atoms): 493 s on 16 vCPUs (AMD EPYC).", "r²SCAN+rVV10 single points in our DFT code, with a search for lower electronic states and Berry phases (96 atoms): 223 s on 8 vCPUs (Intel Xeon).", "r²SCAN single points in our DFT code, with a search for lower electronic states and Berry phases (96 atoms): 242 s on 8 vCPUs (Intel Xeon).", "PBEsol single points in our DFT code, with a search for lower electronic states and Berry phases (96 atoms): 71 s on 8 vCPUs (AMD EPYC).", "LDA single points in our DFT code, with a search for lower electronic states and Berry phases (96 atoms): 122 s on 8 vCPUs (Intel Xeon)."]}